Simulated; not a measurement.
{"formula": "CrFe2Ru", "space_group": "P4/mmm", "property": "magnetic ground state among collinear orders", "method": {"name": "r²SCAN", "program": "dft", "known_error": "On metals of V to Ni other than oxides and halides in our tests, it told rightly whether a magnet has a net moment or is an antiferromagnet in 82 of 96, made strong magnets' net moments 14% too large on average, and gave moments to 13 of 22 that have no magnetic order. Its competing phases and elements may have used any of our builds. Put on one zero, their energies agreed within 0.13 meV per atom in nine of ten, but about one magnetic run in fifty ended in another state."}, "notes": ["The moments are spins alone, and a site's is that within a sphere whose radius is about 0.4 of its atom's shortest bond.", "Moments that are too large can reverse the polarisation's sign, as they do in iron.", "r²SCAN puts the magnetic metals Cr, Fe and Co too low in energy beside many of their compounds, so one that has been made can seem unstable, most of all where that element is among its competing phases.", "In our tests r²SCAN made most magnetic metals' net moments too large, a few by over half. A weak moment can be several times too large, and even a large one may not be real."], "caution": "Some of these results are doubtful; see the notes after them.", "structure": {"cell": {"a": 3.726, "c": 3.684}, "sites": [["Cr", "1a", 0, 0, 0], ["Fe", "2e", 0, 0.5, 0.5], ["Ru", "1c", 0.5, 0.5, 0]], "relaxed_in": "r²SCAN", "starting_structure": "a calculated one from the Alexandria database"}, "values": {"magnetic_order": "ferrimagnetic", "kind_of_order_is_decided_in_this_method": true, "net_moment_μB_per_formula_unit": 3.24, "magnetisation_T": 0.74, "site_moments_μB": {"Cr": -2.9, "Fe": 2.86, "Ru": 0.81}, "spin_polarisation_at_fermi_level_percent": -55, "list_of_orders": [{"order": "the ground state's order (spins opposed in all of the Cr–Fe pairs at 2.62 Å, none of the Fe–Fe pairs at 2.63 Å and none of the Cr–Cr pairs at 3.69 Å)", "energy_meV_per_magnetic_atom": 0}, {"order": "spins opposed in half of the Cr–Fe pairs at 2.62 Å, all of the Fe–Fe pairs at 2.63 Å and none of the Cr–Cr pairs at 3.69 Å (2.0 μB on Cr)", "energy_meV_per_magnetic_atom": 154}, {"order": "spins opposed in half of the Cr–Fe pairs at 2.62 Å, half of the Fe–Fe pairs at 2.63 Å and none of the Cr–Cr pairs at 3.69 Å", "energy_meV_per_magnetic_atom": 188}]}, "ground_state": {"method": "r²SCAN", "program": "dft", "energy_above_hull_meV_per_atom": 99}, "notes_on_the_results": {"notes": ["By their coarse meshes of k-points, the list's energies can be several meV off.", "The polarisation is averaged over about 0.1 eV, and is negative since it favours the minority spin.", "Spins are opposed in all of the Cr–Fe pairs at 2.62 Å and in none of the Fe–Fe pairs at 2.63 Å.", "This is the lowest state found from 11 collinear starts. The list's distances and energies, per Cr or Fe atom, are from rougher runs with fewer k-points, on the structure relaxed from parallel spins. Some spins of a parallel start turned over by themselves, so there is no relaxed parallel state to compare with. The list leaves out further states, from +200 up.", "The ground state leaves out spin–orbit coupling, which is strong on Ru, and can change or remove the moments, and with them the order and any gap."]}}